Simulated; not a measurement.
{"title": "Co-reactant's ligand exchange, on hydroxylated monoclinic HfO₂(-111), with 2.3 terminal OH and 2.3 bridging OH per nm²: first ZrCl₄ binds at O–H and loses Cl as HCl; and in this step H₂O replaces the grafted group's Cl with OH, releasing HCl", "sort": "co-reactant's ligand exchange", "process": "Steps of this sort occur in a co-reactant's half-cycle of atomic layer deposition. These molecules and this surface are one of many combinations that were calculated for comparison, and need not be a working process.", "equation": "O–ZrCl₃* + H₂O → O–ZrCl₂(OH)* + HCl", "notation": "A star marks what is bound to the surface. The atoms before a grafted atom count the surface's hydrogens that its ligands have taken, and it may be bonded to more.", "surface": "hydroxylated monoclinic HfO₂(-111), with 2.3 terminal OH and 2.3 bridging OH per nm², carrying the product of O–H* + ZrCl₄ → O–ZrCl₃* + HCl. Its Zr atom is bonded to two O and one OH of the face's own", "molecules": ["ZrCl₄, zirconium tetrachloride", "H₂O, water", "HCl, hydrogen chloride"], "series": [{"series": "on several surfaces: first ZrCl₄ binds at X–H and loses Cl as HCl; and in this step H₂O replaces the grafted group's Cl with OH, releasing HCl", "what_changes": "the surface", "here": "hydroxylated monoclinic HfO₂(-111), with 2.3 terminal OH and 2.3 bridging OH per nm²"}, {"series": "on hydroxylated monoclinic HfO₂(-111), with 2.3 terminal OH and 2.3 bridging OH per nm²: first MCl₄ binds at O–H and loses Cl as HCl; and in this step H₂O replaces the grafted group's Cl with OH, releasing HCl", "what_changes": "the central atom M", "here": "Zr"}, {"series": "on hydroxylated monoclinic HfO₂(-111), with 2.3 terminal OH and 2.3 bridging OH per nm²: first ZrL₄ binds at O–H and loses L as HL; and in this step H₂O replaces the grafted group's L with OH, releasing HL", "what_changes": "the ligand L", "here": "Cl"}], "method": {"slab": "The slab was cut from the bulk crystal, with 3 trilayers, of which the lowest is held. Water was split on it, at places that were sought with the learned potential PET-MAD and ranked in r²SCAN+rVV10. Its back has the same ending, which is held too. The cell has r²SCAN+rVV10's own lattice constants. A terminal OH can lean over to bridge two Hf at almost no change of energy, so an adsorbate can move it. On the like face of ZrO₂ every OH is bridging. For this record DFT relaxed all but the 45 held atoms of the slab's 129 (Hf₃₆ZrH₁₁O₇₈Cl₃), in a periodic cell of 11.87 by 12.09 Å at 114° (1.31 nm²) that is 27.5 Å high. Any DFT that went into making the slab beforehand, as for its lattice constants, was done in our DFT code, another plane-wave PAW code.", "dft": "Plane-wave PAW DFT in VASP 6.6.1, with a cutoff of 500 eV, the Γ point alone, Gaussian smearing of 0.01 eV and a dipole correction. Each gas is one molecule in a box, at the same cutoff. The PAW datasets are VASP's Cl_h, H_GW, Hf_sv_GW, O_GW_new and Zr_sv_GW, whose projectors are applied in real space on slabs. Structures were converged on r²SCAN+rVV10's own forces, to 0.03 eV/Å unless a doubt says otherwise, by our optimiser, in which a learned potential only chooses the next point, or for some of this step's minima by a preconditioned L-BFGS on DFT's forces alone. Each energy is then a single point from a fresh start, with its total moment held at a whole number. Where a closed shell on a slab had orbitals that polarise easily, or a narrow gap, a start with opposed moments was tried too, and a triplet if that won, if the gap was narrow or, in r²SCAN+rVV10, if one atom had filled and empty levels close together. A molecule with a small gap was tried at other total moments. Other methods began from r²SCAN+rVV10's moments, and on a slab kept an open shell's total. The lowest state is given, and that search can miss a lower one. The values in HSE06-D3(BJ), rev-vdW-DF2 and RPBE are such single points on r²SCAN+rVV10's structures, and not those methods' own minima or saddles. RPBE has no dispersion term, so can put a state that dispersion binds, as it does a large adsorbed molecule, far too high. Short launches in RPBE start each run, seed its spins, and print the charges of r²SCAN+rVV10's orbitals, which they then hold still. Their energies and forces, of which VASP can warn, aren't used.", "search": "Paths were searched with the potential PET-MAD (PET-MAD-S 1.6, learned from r²SCAN without spin), with D3(BJ) added. From 9 choices of reacting atoms it relaxed 194 poses with the bonds half made, tried to climb from 34 of them to saddles, and drove the bonds from 20 other starts, and found 14 paths, repeats included. The choices were of these sorts: at the grafted Zr, with the molecule's hydrogen going straight to the Cl; at the grafted Zr, with the molecule's proton passed on by an OH bonded to one Hf; at the grafted Zr, with the molecule's proton passed on by an OH bonded to two Hf; at the grafted Zr, with the molecule's proton passed on by an OH bonded to two Hf and one Zr. A second learned potential made 159 further searches for saddles and relaxed 200 poses of the adsorbed gas. 4 of the lowest paths were then tried in DFT. The record gives one that runs downhill from the gas if there is one, and otherwise the lowest, preferring those without side reactions. Each saddle has a negative curvature in DFT, and was followed down on both sides. A lower path, or another reaction altogether, may exist. Any barrier between the gas and the path's start wasn't searched for in DFT. For the product, DFT also began from a like step's form, with this step's elements put in and relaxed on a learned potential.", "zero_point_terms": "They are harmonic, from the vibrations of 11 atoms at and around the reacting bonds, with all the others held. Each is for r²SCAN+rVV10's own states, and needn't suit a method whose value is between others. DFT's are from central differences of 0.03 Å, which soften the turning of an X–H, so that a free H₂'s or HF's reads up to about 200i cm⁻¹. "}, "known_errors": ["This sort of step missed our check against measurements. Against 4 measured apparent activation energies, of silanes with silica's OH and of water with Al–CH₃, with zero-point terms added, r²SCAN+rVV10 was off by 0.27 eV on average (31% of their mean size), and too low in 2. On the same structures the error was 0.26 eV (30%) in HSE06-D3(BJ), 0.28 eV (33%) in rev-vdW-DF2, 0.48 eV (56%) in RPBE. Of 5 differences over 0.3 eV between those cases, r²SCAN+rVV10 had the right sign in 3, and was off by 0.45 eV (55%) on average. One reference was measured in supercritical CO₂, and one is our slope through two measured rates. No barrier of a metal precursor, or on a nitride, was checked. As a rough test of energies, one molecule's ligand exchanges in r²SCAN+rVV10 released this share of a whole cycle's measured heat, which includes the film's condensation: 72% for Al₂O₃. These checks, and any counts of repeated searches, are from calculations in our DFT code, another code. On our DFT code's structures for 81 cases, VASP's barriers and energies differed from that code's by a mean 0.016 eV in r²SCAN+rVV10 (1.4% of their mean size), by 0.009 eV or less in HSE06-D3(BJ) and RPBE (under 1%), and by 0.031 eV in rev-vdW-DF2 (3%). In the 38 quickest of 64 cases that were repeated whole, r²SCAN+rVV10's values differed by a median 0.013 eV (1%). But three of those searches ended with another path or site, and had values up to fourfold, or 1.5 eV, apart.", "In 97 random steps of this kind, searched with one potential, a second search with twice the tries found a path more than 0.1 eV lower, or one with no barrier, in 16, where barriers averaged 0.9 eV. Three slower ones hadn't ended, and neither search can find a mechanism that wasn't among its routes.", "In our DFT code, a finer k-mesh moved barriers and reaction energies by under 0.01 eV on average (under 1%), and by 0.17 eV at most.", "Energies are electronic ones, extrapolated to no smearing, with no zero-point, thermal or entropy terms and no spin–orbit coupling. They hold for this slab and coverage, and the slab's size wasn't varied for this case."], "doubts": ["Some of these results are doubtful; see the notes after them."], "reacting_bonds": {"site_and_mechanism": "at the grafted Zr, with the molecule's hydrogen going straight to the Cl", "bonds_to_form": ["H131–Cl129", "Zr126–O130"], "bonds_to_break": ["O130–H131"], "bonds_free_to_break_or_stay": ["Zr126–Cl129"]}, "outcome": "Two saddles were found on the path. The path's largest rise is from the adsorbed complex to the products apart.", "values": [{"quantity": "barrier", "definition": "The energy of saddle 1 less that of the adsorbed complex. It's the path's largest rise from a minimum to a later saddle. The path itself starts 0.67 eV above the latter, and no barrier between those two was calculated.", "eV": {"r²SCAN+rVV10": 1.69, "HSE06-D3(BJ)": 1.7, "rev-vdW-DF2": 1.52, "RPBE": 1.2}, "agreement": "The slab's 3 methods with dispersion span 0.18 eV, or 11% of r²SCAN+rVV10's value.", "zero_point_term_to_add_eV": {"r²SCAN+rVV10": -0.15}}, {"quantity": "saddle's energy from the gas", "definition": "The energy of saddle 1 less that of the reactants apart. It's negative where the saddle lies below the gas's level.", "eV": {"r²SCAN+rVV10": 0.18, "HSE06-D3(BJ)": 0.28, "rev-vdW-DF2": 0.19, "RPBE": 0.44}, "agreement": "The slab's 3 methods with dispersion agree on the sign, and span 0.10 eV, or 56% of r²SCAN+rVV10's value. RPBE, without dispersion, has the same sign as r²SCAN+rVV10.", "zero_point_term_to_add_eV": {"r²SCAN+rVV10": -0.04}}, {"quantity": "reverse barrier", "definition": "The energy of saddle 1 less that of the path's end. It's the largest such rise on the way back from the path's end.", "eV": {"r²SCAN+rVV10": 0.4, "HSE06-D3(BJ)": 0.4, "rev-vdW-DF2": 0.37, "RPBE": 0.06}, "agreement": "The slab's 3 methods with dispersion span 0.03 eV, or 8% of r²SCAN+rVV10's value.", "zero_point_term_to_add_eV": {"r²SCAN+rVV10": 0.01}}, {"quantity": "largest rise", "definition": "Each method's own largest rise from one state to a later one, between the reactants and the products, among the states that it calculated. In r²SCAN+rVV10 it's from the adsorbed complex to the products apart.", "eV": {"r²SCAN+rVV10": 1.89, "HSE06-D3(BJ)": 1.87, "rev-vdW-DF2": 1.66, "RPBE": 1.2}, "agreement": "The slab's 3 methods with dispersion span 0.23 eV, or 12% of r²SCAN+rVV10's value.", "zero_point_term_to_add_eV": {"r²SCAN+rVV10": -0.2}}, {"quantity": "adsorption energy", "definition": "The energy of the adsorbed complex less that of the reactants apart. It's negative where the gas binds, before it reacts. Only places near the reacting sites were searched.", "eV": {"r²SCAN+rVV10": -1.5, "HSE06-D3(BJ)": -1.42, "rev-vdW-DF2": -1.33, "RPBE": -0.75}, "agreement": "The slab's 3 methods with dispersion agree on the sign, and span 0.17 eV, or 11% of r²SCAN+rVV10's value. RPBE, without dispersion, has the same sign as r²SCAN+rVV10.", "zero_point_term_to_add_eV": {"r²SCAN+rVV10": 0.11}}, {"quantity": "reaction energy", "definition": "The energy of the products apart less that of the reactants apart. It's negative where the step releases energy. The surface after was relaxed from this path's end, and may not be in its lowest form.", "eV": {"r²SCAN+rVV10": 0.38, "HSE06-D3(BJ)": 0.46, "rev-vdW-DF2": 0.33, "RPBE": 0.34}, "agreement": "The slab's 3 methods with dispersion agree on the sign, and span 0.13 eV, or 34% of r²SCAN+rVV10's value. RPBE, without dispersion, has the same sign as r²SCAN+rVV10.", "zero_point_term_to_add_eV": {"r²SCAN+rVV10": -0.09}}, {"quantity": "reaction energy to the lowest product found", "definition": "The same equation's energy, to the lowest product found, which DFT relaxed from a form that this or a like step had reached. This case's series take this value. Its route or site, before it relaxed: with the Zr turned about its anchor to another lattice O, and its OH bridging to Hf. In it O111 is bonded to Zr126, Hf101, Hf106 and Hf98; Zr126 is bonded to O122, O130, O111, Cl127 and Cl129; O130 is bonded to H132, Zr126 and Hf106.", "eV": {"r²SCAN+rVV10": -0.18, "HSE06-D3(BJ)": -0.11, "rev-vdW-DF2": -0.18, "RPBE": -0.35}, "agreement": "The slab's 3 methods with dispersion agree on the sign, and span 0.07 eV, or 39% of r²SCAN+rVV10's value. RPBE, without dispersion, has the same sign as r²SCAN+rVV10."}, {"quantity": "reaction energy before anything leaves", "definition": "The energy of the path's end less that of the reactants apart.", "eV": {"r²SCAN+rVV10": -0.21, "HSE06-D3(BJ)": -0.12, "rev-vdW-DF2": -0.18, "RPBE": 0.38}, "agreement": "The slab's 3 methods with dispersion agree on the sign, and span 0.09 eV, or 43% of r²SCAN+rVV10's value. RPBE, without dispersion, has the opposite sign to r²SCAN+rVV10.", "zero_point_term_to_add_eV": {"r²SCAN+rVV10": -0.05}}, {"quantity": "desorption energy of what leaves", "definition": "The energy of the products apart less that of the path's end. It includes the surface's relaxation afterwards, and no barrier to it was searched for.", "eV": {"r²SCAN+rVV10": 0.6, "HSE06-D3(BJ)": 0.58, "rev-vdW-DF2": 0.51, "RPBE": -0.04}, "agreement": "The slab's 3 methods with dispersion agree on the sign, and span 0.09 eV, or 15% of r²SCAN+rVV10's value. RPBE, without dispersion, has the opposite sign to r²SCAN+rVV10.", "zero_point_term_to_add_eV": {"r²SCAN+rVV10": -0.04}}], "rate_constants": {"about": "log₁₀ of rates in s⁻¹ over one saddle at one site, by harmonic transition-state theory. Each takes its method's energies, and r²SCAN+rVV10's quantum vibrations of the atoms that the zero-point terms cover, with those under 50 cm⁻¹ raised to that. The spread is that of the methods with dispersion. It isn't the whole error, since tunnelling, other paths, anharmonic motion and the other atoms' entropy are left out. None is given where a barrier is too low for the theory, or from a molecule that the method binds by under 3kT. They haven't been checked against measurements, and aren't rates of growth or etching.", "tables": [{"of": "From the gas over saddle 1. It's for a free site and an ideal gas at 1 Torr, and holds while adsorbed molecules mostly desorb again. None is given where they would mostly fill the site. The products lie above this saddle, so the whole step can be far slower.", "rates": [{"celsius": 300, "log10_per_second": {"r²SCAN+rVV10": null, "HSE06-D3(BJ)": null, "rev-vdW-DF2": 1.3, "RPBE": -0.9}}, {"celsius": 400, "log10_per_second": {"r²SCAN+rVV10": 1.6, "HSE06-D3(BJ)": 0.9, "rev-vdW-DF2": 1.6, "RPBE": -0.3}, "spread_in_decades": 0.7}]}, {"of": "From the adsorbed complex over saddle 1. The molecule can desorb instead, so this doesn't rank gases by how readily they react. The products lie above this saddle, so the whole step can be far slower.", "rates": [{"celsius": 100, "log10_per_second": {"r²SCAN+rVV10": -7.6, "HSE06-D3(BJ)": -7.7, "rev-vdW-DF2": -5.3, "RPBE": -1.0}, "spread_in_decades": 2.4}, {"celsius": 200, "log10_per_second": {"r²SCAN+rVV10": -3.1, "HSE06-D3(BJ)": -3.1, "rev-vdW-DF2": -1.3, "RPBE": 2.2}, "spread_in_decades": 1.8}, {"celsius": 300, "log10_per_second": {"r²SCAN+rVV10": -0.1, "HSE06-D3(BJ)": -0.2, "rev-vdW-DF2": 1.4, "RPBE": 4.2}, "spread_in_decades": 1.6}, {"celsius": 400, "log10_per_second": {"r²SCAN+rVV10": 2.0, "HSE06-D3(BJ)": 1.9, "rev-vdW-DF2": 3.2, "RPBE": 5.7}, "spread_in_decades": 1.3}]}, {"of": "Backwards from the path's end over saddle 1. The molecule can desorb instead, so this doesn't rank gases by how readily they react.", "rates": [{"celsius": 100, "log10_per_second": {"r²SCAN+rVV10": 6.4, "HSE06-D3(BJ)": 6.4, "rev-vdW-DF2": 6.8, "RPBE": null}, "spread_in_decades": 0.4}, {"celsius": 200, "log10_per_second": {"r²SCAN+rVV10": 7.5, "HSE06-D3(BJ)": 7.5, "rev-vdW-DF2": 7.8, "RPBE": null}, "spread_in_decades": 0.3}, {"celsius": 300, "log10_per_second": {"r²SCAN+rVV10": 8.3, "HSE06-D3(BJ)": 8.2, "rev-vdW-DF2": 8.5, "RPBE": null}, "spread_in_decades": 0.3}, {"celsius": 400, "log10_per_second": {"r²SCAN+rVV10": 8.8, "HSE06-D3(BJ)": 8.8, "rev-vdW-DF2": 9.0, "RPBE": null}, "spread_in_decades": 0.2}]}]}, "notes": ["HSE06-D3(BJ)'s exact exchange is on VASP's coarser grid (PRECFOCK = Fast). "], "states": {"about": "All of these are r²SCAN+rVV10's, unless a key names another method. An atom's number is its place in the cell, and a bonded neighbour is any atom within about 1.3 times the sum of the covalent radii, which at a saddle can be a mere contact. Energies count from the surface before the step, with any arriving gas far away. An imaginary wavenumber is from DFT's curvature along a direction that the optimiser's model gave, so its size is roughly a lower limit. Stiff vibrations are the harmonic ones above 1300 cm⁻¹, of the atoms around the reacting bonds alone. A slab's gap and edges are those of the whole thin slab at its k-points, surface states and underside included, so they aren't the material's own. Where a molecule has no bound empty level, its LUMO is a state of its box. The dipole is the whole cell's, and is positive where its positive end is on top. Bader's charges are from VASP's smooth valence density, in basins that critic2 found, and in tests lay up to 0.23 e from those of our DFT code (about 6% of Si's, and 10% of H's). ", "in_order": [{"state": "the surface before the step", "is": "a minimum", "lengths_Å": {"Zr126–Cl129": 2.38}, "stiff_vibrations_per_cm": [3701], "bonded_neighbours_Å": {"Zr126": "O122 1.87, O96 2.20, O116 2.32, Cl129 2.38, Cl127 2.51, Cl128 2.71", "Cl129": "Zr126 2.38"}, "bader_charges_e": {"Zr126": 2.48, "Cl129": -0.66}, "gap_eV": {"r²SCAN+rVV10": 4.74, "HSE06-D3(BJ)": 5.79}, "band_edges_from_the_vacuum_eV": {"r²SCAN+rVV10": {"highest_filled": -7.78, "lowest_empty": -3.04}, "HSE06-D3(BJ)": {"highest_filled": -8.49, "lowest_empty": -2.7}}, "dipole_e_Å": -0.59}, {"state": "the arriving gas", "is": "a molecule of H₂O", "lengths_Å": {"O130–H131": 0.96}, "stiff_vibrations_per_cm": [1629, 3778, 3882], "bonded_neighbours_Å": {"O130": "H131 0.96, H132 0.96", "H131": "O130 0.96"}, "bader_charges_e": {"O130": -1.25, "H131": 0.62}, "homo_lumo_gap_eV": {"r²SCAN+rVV10": 7.19, "HSE06-D3(BJ)": 7.95}}, {"state": "the adsorbed complex", "is": "a minimum off the path, the lowest that was found with the gas whole, which may lie at another site", "energy_eV": -1.5, "lengths_Å": {"O130–H131": 0.97, "O130–Hf106": 2.23, "H132–O122": 1.62}, "stiff_vibrations_per_cm": [1621, 2984, 3703, 3749], "bonded_neighbours_Å": {"Hf106": "O94 2.04, O84 2.07, O117 2.13, O86 2.14, O111 2.19, O130 2.23, O112 2.25", "O122": "Zr126 1.89, Hf98 2.08", "O130": "H131 0.97, H132 1.01, Hf106 2.23", "H131": "O130 0.97", "H132": "O130 1.01"}, "bader_charges_e": {"Hf106": 2.69, "O122": -1.22, "O130": -1.32, "H131": 0.66, "H132": 0.71, "sum over the atoms from the gas": 0.05}, "gap_eV": {"r²SCAN+rVV10": 4.57, "HSE06-D3(BJ)": 5.64}, "dipole_e_Å": -0.43, "other_bonds_since_the_reactants": "Hf106–O130 formed"}, {"state": "the path's start", "is": "a minimum", "energy_eV": -0.83, "lengths_Å": {"H131–Cl129": 2.8, "Zr126–O130": 2.34, "O130–H131": 0.96, "Zr126–Cl129": 2.4}}, {"state": "saddle 1", "is": "a saddle", "energy_eV": 0.18, "lengths_Å": {"H131–Cl129": 1.32, "Zr126–O130": 2.01, "O130–H131": 1.7, "Zr126–Cl129": 3.49}, "angles_deg": {"O130–H131–Cl129": 153, "Zr126–Cl129–H131": 50, "H131–O130–Zr126": 99, "Cl129–Zr126–O130": 57}, "stiff_vibrations_per_cm": [2360, 3710, 3846], "bonded_neighbours_Å": {"Zr126": "O122 1.88, O130 2.01, O96 2.21, O116 2.34, Cl127 2.54, Cl128 2.68", "Cl129": "H131 1.32", "O130": "H132 0.96, Zr126 2.01", "H131": "Cl129 1.32"}, "bader_charges_e": {"Zr126": 2.55, "Cl129": -0.45, "O130": -1.29, "H131": 0.41}, "gap_eV": {"r²SCAN+rVV10": 4.75, "HSE06-D3(BJ)": 5.83}, "dipole_e_Å": -0.49}, {"state": "intermediate 1", "is": "a minimum", "energy_eV": -0.22, "lengths_Å": {"H131–Cl129": 1.73, "Zr126–O130": 2.16, "O130–H131": 1.09, "Zr126–Cl129": 4.08}}, {"state": "saddle 2", "is": "a saddle", "energy_eV": -0.04, "lengths_Å": {"H131–Cl129": 1.29, "Zr126–O130": 1.95, "O130–H131": 2.6, "Zr126–Cl129": 4.41}, "angles_deg": {"O130–H131–Cl129": 129, "Zr126–Cl129–H131": 43, "H131–O130–Zr126": 103, "Cl129–Zr126–O130": 52}, "stiff_vibrations_per_cm": [2836, 3538, 3878], "bonded_neighbours_Å": {"Zr126": "O122 1.88, O130 1.95, O96 2.24, O116 2.31, Cl127 2.53, Cl128 2.70", "Cl129": "H131 1.29", "O130": "H132 0.96, Zr126 1.95", "H131": "Cl129 1.29"}, "bader_charges_e": {"Zr126": 2.55, "Cl129": -0.32, "O130": -1.29, "H131": 0.33}, "gap_eV": {"r²SCAN+rVV10": 4.8, "HSE06-D3(BJ)": 5.88}, "dipole_e_Å": -0.11}, {"state": "the path's end", "is": "a minimum", "energy_eV": -0.21, "lengths_Å": {"H131–Cl129": 1.32, "Zr126–O130": 1.93, "O130–H131": 4.04, "Zr126–Cl129": 5.12}, "stiff_vibrations_per_cm": [2449, 3691, 3911], "bonded_neighbours_Å": {"Zr126": "O122 1.88, O130 1.93, O96 2.23, O116 2.32, Cl127 2.52, Cl128 2.78", "Cl129": "H131 1.32, Hf100 3.00", "O130": "H132 0.96, Zr126 1.93", "H131": "Cl129 1.32"}, "bader_charges_e": {"Zr126": 2.55, "Cl129": -0.38, "O130": -1.31, "H131": 0.36}, "gap_eV": {"r²SCAN+rVV10": 4.82, "HSE06-D3(BJ)": 5.91}, "dipole_e_Å": -0.07, "other_bonds_since_the_reactants": "Hf100–Cl129 formed"}, {"state": "the surface after the step", "is": "a minimum", "lengths_Å": {"Zr126–O130": 1.92}, "stiff_vibrations_per_cm": [3711, 3914], "bonded_neighbours_Å": {"Zr126": "O122 1.89, O130 1.92, O96 2.25, O116 2.32, Cl127 2.52, Cl128 2.71", "O130": "H132 0.96, Zr126 1.92"}, "bader_charges_e": {"Zr126": 2.55, "O130": -1.29}, "gap_eV": {"r²SCAN+rVV10": 4.78, "HSE06-D3(BJ)": 5.86}, "band_edges_from_the_vacuum_eV": {"r²SCAN+rVV10": {"highest_filled": -7.08, "lowest_empty": -2.3}, "HSE06-D3(BJ)": {"highest_filled": -7.81, "lowest_empty": -1.95}}, "dipole_e_Å": -0.09}, {"state": "the leaving gas", "is": "a molecule of HCl", "lengths_Å": {"H131–Cl129": 1.28}, "stiff_vibrations_per_cm": [2970], "bonded_neighbours_Å": {"Cl129": "H131 1.28", "H131": "Cl129 1.28"}, "bader_charges_e": {"Cl129": -0.28, "H131": 0.28}, "homo_lumo_gap_eV": {"r²SCAN+rVV10": 7.8, "HSE06-D3(BJ)": 8.31}}]}, "structures": {"about": "Positions in Å of the reacting groups and the atoms that hold them, with the vacuum along +z. The slab is periodic in its plane, so two bonded atoms may be printed a cell apart. The minima and saddles are r²SCAN+rVV10's.", "the path's start": "O96 5.69 1.32 15.26; Hf100 3.83 -4.14 14.79; O116 6.09 -1.02 16.17; O122 7.71 1.91 16.78; Zr126 6.26 0.93 17.47; Cl127 4.89 3.16 17.55; Cl128 3.81 -0.15 17.66; Cl129 6.44 1.15 19.86; O130 7.78 -0.76 18.02; H131 8.35 -0.60 18.79; H132 8.27 -1.24 17.32", "saddle 1": "O96 5.68 1.33 15.27; Hf100 3.83 -4.15 14.79; O116 6.14 -0.97 16.21; O122 7.68 1.90 16.80; Zr126 6.13 1.04 17.41; Cl127 4.86 3.23 17.60; Cl128 3.73 -0.14 17.64; Cl129 5.29 1.47 20.77; O130 6.91 -0.08 18.87; H131 6.10 0.60 20.20; H132 7.81 -0.37 19.03", "saddle 2": "O96 5.67 1.33 15.23; Hf100 3.83 -4.15 14.80; O116 6.13 -0.98 16.21; O122 7.69 1.84 16.80; Zr126 6.12 1.00 17.40; Cl127 4.87 3.19 17.65; Cl128 3.67 -0.13 17.62; Cl129 5.51 -3.23 18.48; O130 6.61 0.10 19.06; H131 5.20 -2.08 18.97; H132 7.33 -0.18 19.62", "the path's end": "O96 5.67 1.33 15.24; Hf100 3.82 -4.15 14.85; O116 6.15 -0.98 16.23; O122 7.70 1.86 16.79; Zr126 6.14 1.02 17.41; Cl127 4.83 3.16 17.66; Cl128 3.67 -0.24 17.63; Cl129 4.22 -3.71 17.79; O130 6.64 0.26 19.11; H131 3.96 -2.42 17.72; H132 7.08 -0.13 19.86"}, "notes_on_the_results": {"doubts": ["The path's start lies 0.67 eV above the adsorbed complex. No path up to it was converged, so a higher saddle may lie there. Or a much easier way may start from that complex.", "In the adsorbed complex, from which the barrier counts, the gas is bonded to Hf106 and not to the reacting site. It binds there by 1.50 eV in r²SCAN+rVV10, so much of that value may be its release, and not the reaction's own barrier.", "This path's product lies 0.6 eV above the lowest that was found in r²SCAN+rVV10, so the rise to it is this path's alone, and the step's may be far lower."]}, "run_times": ["search for the lowest product with the learned potential PET-MAD and D3(BJ), 2 runs (131 to 132 atoms): 480 to 489 s each on 16 vCPUs (AMD EPYC).", "first guesses at the step's saddles with the learned potential PET-MAD and D3(BJ), 2 runs (131 to 132 atoms): 396 to 663 s each on 16 vCPUs (AMD EPYC).", "relaxations with a learned potential, and not DFT, 3 runs (129 to 132 atoms): 35 to 51 s each on one shared H100.", "checks of the proposed structures with the learned potential PET-MAD and D3(BJ), 3 runs (131 to 132 atoms): 32 to 267 s each on 8 vCPUs (AMD EPYC, Intel Xeon).", "r²SCAN+rVV10 relaxation in VASP, with the learned potential PET-MAD choosing the steps (126 atoms): 1,140 s on 16 vCPUs (Intel Xeon).", "r²SCAN+rVV10 single point in VASP, after a rough start in RPBE, 22 runs (126 to 132 atoms): 355 to 811 s each on 32 vCPUs (AMD EPYC, Intel Xeon).", "r²SCAN+rVV10 relaxation of a molecule in VASP, with the learned potential PET-MAD choosing the steps, 3 runs (2 to 5 atoms): 92 to 318 s each on 8 vCPUs (AMD EPYC, Intel Xeon).", "r²SCAN+rVV10 single point of a molecule in VASP, after a rough start in RPBE, 3 runs (2 to 5 atoms): 77 to 165 s each on 8 vCPUs (AMD EPYC, Intel Xeon).", "r²SCAN+rVV10 relaxation in VASP, with the learned potential PET-MAD choosing the steps, 15 runs (129 to 132 atoms): 549 to 1,626 s each on 32 vCPUs (AMD EPYC, Intel Xeon).", "relaxations with the learned potential PET-MAD and D3(BJ), 2 runs (129 to 130 atoms): 60 to 79 s each on 16 vCPUs (Intel Xeon).", "search for the step's paths with the learned potential PET-MAD and D3(BJ) (132 atoms): 4,707 s on 16 vCPUs (Intel Xeon).", "searches for saddles and their ends with a learned potential, and not DFT, 3 runs (132 atoms): 15 to 476 s each on one shared H100.", "turning groups about their bonds, with no energies: 3 s on 4 vCPUs (AMD EPYC).", "r²SCAN+rVV10 search for saddles and their ends in VASP, with the learned potential PET-MAD choosing the steps (132 atoms): 24,065 s on 32 vCPUs (Intel Xeon).", "r²SCAN+rVV10 relaxation in VASP, by a preconditioned L-BFGS (130 atoms): 1,238 s on 32 vCPUs (AMD EPYC).", "rev-vdW-DF2 single point in VASP, after a rough start in RPBE, 7 runs (129 to 132 atoms): 430 to 1,254 s each on 16 vCPUs (AMD EPYC, Intel Xeon).", "RPBE single point in VASP, after a rough start in RPBE, 7 runs (129 to 132 atoms): 372 to 625 s each on 16 vCPUs (AMD EPYC, Intel Xeon).", "HSE06-D3(BJ) single point in VASP, after a rough start in RPBE, 7 runs (129 to 132 atoms): 1,356 to 3,123 s each on 32 vCPUs (AMD EPYC, Intel Xeon).", "rev-vdW-DF2 single point of a molecule in VASP, after a rough start in RPBE, 2 runs (2 to 3 atoms): 31 to 39 s each on 8 vCPUs (AMD EPYC, Intel Xeon).", "RPBE single point of a molecule in VASP, after a rough start in RPBE, 2 runs (2 to 3 atoms): 17 to 19 s each on 8 vCPUs (AMD EPYC, Intel Xeon).", "HSE06-D3(BJ) single point of a molecule in VASP, after a rough start in RPBE, 2 runs (2 to 3 atoms): 25 to 28 s each on 8 vCPUs (AMD EPYC, Intel Xeon).", "r²SCAN+rVV10 force constants by finite differences in VASP, 6 runs (129 to 132 atoms): 6,706 to 14,401 s each on 32 vCPUs (AMD EPYC, Intel Xeon).", "r²SCAN+rVV10 force constants by finite differences in VASP, 2 runs (2 to 3 atoms): 363 to 532 s each on 8 vCPUs (AMD EPYC, Intel Xeon)."]}